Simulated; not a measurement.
{"formula": "Ge3As2P", "space_group": "C2/m", "property": "relaxed structure and formation energy", "method": {"name": "r²SCAN+rVV10", "program": "dft", "known_error": "On layered crystals in our tests, it missed measured formation enthalpies by 0.08 eV per atom and volumes by 1.9% on average. Its competing phases and elements may have used any of our builds. Put on one zero, their energies agreed within 0.13 meV per atom in nine of ten, but about one magnetic run in fifty ended in another state."}, "notes": ["The hull is built from a list of measured and predicted phases of these elements, in the same method. Most of those were relaxed by a learned potential and then loosely by DFT, which in a few left the potential's cell as it was.", "A label such as Ge1 counts that element's sites, in the structure's order.", "Our list of phases has no other structure of this formula, so none was compared."], "caution": "Some of these results are doubtful; see the notes after them.", "structure": {"cell": {"a": 15.944, "b": 3.728, "c": 9.529, "beta": 103.16}, "sites": [["Ge", "4i", 0.0679, 0, 0.092], ["Ge", "4i", 0.2611, 0, 0.715], ["Ge", "4i", 0.3711, 0, 0.5727], ["As", "4i", 0.033, 0, 0.3334], ["As", "4i", 0.34, 0, 0.309], ["P", "4i", 0.348, 0, 0.9483]], "relaxed_in": "r²SCAN+rVV10", "before_relaxation": {"source": "a calculated one from the Open Quantum Materials Database", "space_group": "C2/m", "cell": {"a": 15.91, "b": 3.794, "c": 9.626, "beta": 102.51}, "sites": [["Ge", "4i", 0.0699, 0, 0.0902], ["Ge", "4i", 0.258, 0, 0.7174], ["Ge", "4i", 0.3709, 0, 0.5742], ["As", "4i", 0.0325, 0, 0.3312], ["As", "4i", 0.345, 0, 0.3092], ["P", "4i", 0.3448, 0, 0.9504]]}}, "values": {"formation_energy_eV_per_atom": -0.041, "energy_above_hull_meV_per_atom": 3, "cohesive_energy_eV_per_atom": 3.68, "band_gap_eV": 0.86, "gap_is_direct": true, "least_direct_gap_eV": 0.86, "density_g_per_cm3": 4.8, "volume_Å3_per_atom": 22.98, "magnetic_order": "none", "dimensions_of_bonding": 2, "is_polar": false, "nearest_neighbours_Å": {"Ge–P": 2.34, "Ge–As": 2.44}, "neighbours": {"Ge1": "2 P at 2.38 Å, 1 Ge at 2.46 Å and 1 As at 2.49 Å [GeP₂As, with angles of 103 and 114°]", "Ge2": "1 P at 2.34 Å, 2 As at 2.44 Å and 1 Ge at 2.45 Å [GePAs₂, with angles of 100 and 109°]", "Ge3": "3 As at 2.45 Å and 1 Ge at 2.45 Å [GeAs₃, with angles of 99 and 110°]", "As1": "3 Ge (2 at 2.45 and 1 at 2.49 Å)", "As2": "3 Ge (2 at 2.44 and 1 at 2.45 Å)", "P": "3 Ge (1 at 2.34 and 2 at 2.38 Å)"}, "lowest_mixture_of_other_formulas": [{"formula": "GeAs", "space_group": "C2/m", "share_of_atoms": 0.667, "formation_energy_eV_per_atom": -0.056, "structure_is_from": "the Materials Project"}, {"formula": "GeP", "space_group": "C2/m", "share_of_atoms": 0.333, "formation_energy_eV_per_atom": -0.021, "structure_is_from": "the Materials Project"}], "energy_above_that_mixture_meV_per_atom": 3}, "notes_on_the_results": {"notes": ["DFT reaches this structure both by itself and after a learned potential has taken the relaxation's first steps. No distortion of lower symmetry was looked for, except any that an order of spins or orbitals brings, so the crystal may be unstable against one.", "Through its 1 As and 2 P, Ge1 shares corners with 6 Ge (Ge–P/As–Ge 95 to 103°). Through its 2 As and 1 P, Ge2 shares corners with 6 Ge (Ge–P/As–Ge 94 to 100°). Through its 3 As, Ge3 shares corners with 6 Ge (Ge–As–Ge 94 to 99°).", "The strongest bonds, judged by their lengths, form layers, and the shortest contact between those is As–P at 3.47 Å.", "The formation energy is relative to diamond Ge, grey As and black P (measured enthalpies usually start from red P or else from white P, which lies higher).", "No moments survive from a start with parallel spins.", "The band gap is direct, at the zone-boundary point k = (1, 0, −0.5). Here k is in the reciprocal axes of the conventional cell.", "At its size, the gap in r²SCAN+rVV10 is typically 20 to 40% too narrow, by our tests, and can be under half the real one."]}, "run_times": {"relaxation_and_ground_state": ["The learned potential PET-MAD, first guess at the structure, which DFT may not use (12 atoms): 14 s on 4 vCPUs (AMD EPYC).", "r²SCAN+rVV10 single point, 2 runs (12 atoms, 36 k-points, spin-polarised): 13 to 14 s each on 4 vCPUs (AMD EPYC).", "r²SCAN+rVV10 relaxation, 3 runs (12 atoms): from 7 s (36 k-points, 2 steps) to 12 s (144 k-points, 6 steps) on 16 vCPUs, summing to 31 s.", "r²SCAN+rVV10 relaxation, 2 runs (12 atoms, 24 k-points, 6 steps): 15 s each on 4 vCPUs (AMD EPYC).", "r²SCAN+rVV10 single point with band energies, 3 runs (12 atoms, 96 k-points): from 7 s (bands at 10 k-points) to 15 s (bands at 140 k-points) on 16 vCPUs (AMD EPYC), summing to 30 s.", "Together these used 21 vCPU-minutes."]}}